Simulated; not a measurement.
{"property": "migration barrier, by several methods", "host": "SiO2", "host_structure": "α-quartz", "defect": "interstitial Cr", "charge": 0, "unpaired_electrons": 4, "definition": "The highest point of the lowest path that was found on which the guest can travel without end in at least one direction, counted from the defect's lowest form (a form is a relaxed local minimum), at a fixed charge and spin. As for diffusion in equilibrium, the path needn't pass through that form, though a guest that starts there has to get out of it first. The guest may take a host atom's site while that atom stays beside it (within 3.3 Å for the lowest form, unless the path has a lower one, and about 4.7 Å on the way, or 0.3 Å more in the larger cell). It leaves out the energy to form the defect, and any trapping at others. That path is r²SCAN's, for travel along [0 0 1]. A rough first look in r²SCAN tried the charges +3, +2, +1 and 0. This one was taken as the lowest of those over part of the gap. It needn't be the stable one at a given Fermi level.", "in_every_method": "The structures are r²SCAN's, in fixed supercells on the host's r²SCAN lattice, and the other methods' values are at those. A method shares the doubts of those that it builds on. There is no zero-point, thermal or spin–orbit term, and the two functionals have no added dispersion term. The number of unpaired electrons is held.", "check_against_measurements": "The only measured barriers of interstitials in oxides were of H, Li and He in TiO₂, SnO₂ and In₂O₃. The methods agreed far better with each other than with those. The search can miss a lower form or path, which no later method would mend, and a measured barrier can include trapping or be along a harder direction.", "methods": [{"method": "r²SCAN", "program": "dft", "how": "Plane-wave PAW DFT, on the host's r²SCAN lattice, with the supercell fixed and all atoms free. Forms were relaxed from many starts and joined by climbing-image elastic bands, in r²SCAN at 420 eV, in 72 sites with one mean-value k-point. The search then went on from its low forms and hops in 243 sites with the Γ point. In all it took 155 relaxations and 150 bands in r²SCAN. r²SCAN's barrier is from single points on the deciding structures, at 520 eV with one mean-value k-point. Those runs were made earlier, and aren't among the times below.", "known_error": "It missed 5 measured barriers in oxides by 0.42 eV on average (at worst 1.16 too low).", "barrier_eV": 0.98}, {"method": "HSE06", "program": "dft", "how": "r²SCAN's value, plus the change from r²SCAN to HSE06 in self-consistent single points, in 72 sites at 520 eV with one mean-value k-point.", "known_error": "It missed 5 measured barriers in oxides by 0.44 eV on average (at worst 1.17 too low).", "doubts": ["Some of these results are doubtful; see the notes after them."], "barrier_eV": 1.0, "notes_on_the_results": {"doubts": ["r²SCAN's value in the smaller cell, where this and the later corrections are taken, differs from the larger cell's by 0.24 eV."]}}, {"method": "RPA+ on r²SCAN's orbitals", "program": "dft", "how": "r²SCAN's value, plus the change from r²SCAN to exact exchange with random-phase correlation and a local short-range correction, evaluated once on r²SCAN's orbitals. That is for the whole cell of 72 sites at 500 eV, without the cores' correlation, at the one k-point (½, ½, 0).", "known_error": "It missed 5 measured barriers in oxides by 0.47 eV on average (at worst 1.16 too low). Another k-point moved its change by up to 0.24 eV in a test with a small gap, and by 0.03 or less in four others.", "barrier_eV": 1.02, "each_run_with_its_scf": ["10.8 minutes on 32 vCPUs, with 18 GiB", "10.8 minutes on 32 vCPUs, with 18 GiB"]}, {"method": "RPA+ on HSE06's orbitals", "program": "dft", "how": "HSE06's value, plus the change from HSE06 to exact exchange with random-phase correlation and a local short-range correction, evaluated once on HSE06's orbitals. That is for the whole cell of 72 sites at 500 eV, without the cores' correlation, at the one k-point (½, ½, 0).", "known_error": "It missed 5 measured barriers in oxides by 0.47 eV on average (at worst 1.16 too low). Other k-points moved its change by up to 0.05 eV in five hops in Si and Ge.", "barrier_eV": 1.03, "each_run_with_its_scf": ["12.8 minutes on 32 vCPUs, with 23 GiB", "14.5 minutes on 32 vCPUs, with 23 GiB"]}, {"method": "CCSD(T) embedded in RPA+", "program": "dft", "how": "The value in RPA+ on HSE06's orbitals, plus the change when coupled cluster with singles, doubles and perturbative triples replaces it for 62 electrons on and around 1 Cr, 6 O and 3 Si, in the same cell and at the same k-point. It keeps about 8 to 11 virtual natural orbitals for each occupied one, with an MP2 correction for more. The rest of the crystal stays in RPA+.", "known_error": "It missed 5 measured barriers in oxides by 0.46 eV on average (at worst 1.13 too low). A larger region or more virtual orbitals moved it by up to 0.03 eV in five simple closed-shell hops.", "barrier_eV": 1.07, "each_run_with_its_scf_and_rpa": ["48.5 minutes on 60 vCPUs, with 82 GiB", "70.3 minutes on 60 vCPUs, with 80 GiB"]}], "warnings_in_those_runs": {"correlation_precision": "With these settings, the correlated method runs partly below double precision."}, "structures": {"about": "r²SCAN's places in the smaller cell, in Å, of the atoms near the change, at the minimum and then at the saddle, where like atoms are paired by nearness. The saddle needn't lie beside the minimum, so the arrows needn't show a single hop, and an atom's periodic image may be nearer to the guest than the place that is shown. A star marks CCSD(T)'s region.", "unit_cell_ang": [[4.921, 0.0, 0.0], [-2.46, 4.262, 0.0], [0.0, 0.0, 5.416]], "supercell_ang": [[9.842, 0.0, 0.0], [-4.921, 8.523, 0.0], [0.0, 0.0, 10.833]], "atoms": ["Cr* 0.00 0.00 0.00 → 0.20 0.27 -0.52", "O* -1.57 -0.92 0.63 → -1.39 -0.84 -0.09", "Si* -0.83 2.00 -3.08 → -0.84 1.67 -2.69", "Si* -0.88 -2.33 0.92 → -0.83 -2.18 0.69", "O* -1.74 0.73 -2.77 → -1.98 0.40 -2.78", "O* 0.66 1.60 -3.58 → 0.63 1.46 -3.45", "O* -1.68 2.72 -4.26 → -1.63 2.50 -3.97", "O* -0.66 3.02 -1.82 → -0.78 3.03 -1.69", "Si* -2.01 0.05 -1.26 → -2.37 -0.12 -1.29", "O* 1.84 0.98 -0.37 → 2.07 1.16 -0.47", "O 0.66 -1.94 1.37 → 0.63 -1.75 1.27", "O 1.82 -1.18 -1.70 → 1.97 -1.13 -1.70", "O -2.95 -1.24 -1.70 → -3.32 -1.40 -1.65", "O -1.74 -3.01 2.10 → -1.76 -2.61 1.91", "O -0.76 -3.30 -0.36 → -0.71 -3.34 -0.40", "O -3.12 1.06 -0.52 → -3.26 0.95 -0.44", "O 0.72 1.73 1.85 → 0.80 1.69 1.76", "O -4.14 -1.98 1.38 → -4.23 -1.95 1.49", "Si -3.15 2.25 -4.76 → -3.00 2.28 -4.75", "Si 1.78 2.23 0.72 → 1.86 2.31 0.70", "Si 2.86 -0.10 -1.09 → 3.02 -0.04 -1.13", "O -1.19 0.54 3.17 → -1.11 0.48 3.11", "Si -3.18 -2.45 2.60 → -3.19 -2.37 2.63", "Si 1.69 2.13 -4.71 → 1.57 2.07 -4.60", "Si 0.28 4.17 -1.17 → 0.22 4.15 -1.16", "O -1.74 2.41 1.34 → -1.72 2.30 1.30", "Si -0.76 1.95 2.53 → -0.67 1.88 2.46"]}, "run_times": ["r²SCAN single point, in the DFT code, 2 runs (73 atoms): 12 s each on 16 vCPUs (AMD EPYC).", "HSE06 single point, in the DFT code, 2 runs (73 atoms): 62 to 78 s each on 16 vCPUs (AMD EPYC).", "RPA+ single point on r²SCAN's orbitals, in the DFT code, 2 runs (73 atoms): 648 to 651 s each on 32 vCPUs (AMD EPYC).", "RPA+ single point on HSE06's orbitals, in the DFT code, 2 runs (73 atoms): 770 to 873 s each on 32 vCPUs (AMD EPYC).", "CCSD(T) within RPA+ single point on HSE06's orbitals, in the DFT code, 2 runs (73 atoms): 2,910 to 4,220 s each on 60 vCPUs (Intel Xeon)."]}